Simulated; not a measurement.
{"material": "amorphous C₅₃H₄₀Si₇ at 1.927 g/cm³", "nominal_atomic_percent": {"C": 53.0, "H": 40.0, "Si": 7.0}, "how_its_cells_were_made": "Learned potentials (NEPs) cooled 6 melts of about 140 atoms (starting temperature 3900 to 4000 K) at 8.7 to 35 K/ps, at the stated density. Of several coolings of each, the amorphous one of lowest energy was annealed by the learned potential PET-MAD. The amorphous ones were 6 from NEP89. VASP, in r²SCAN+rVV10 without spin, then relaxed each glass's atoms at 0 K. Springs hindered gas molecules from forming while it was hot. The density is an input. So fast a quench leaves far more dangling bonds than a real film has, and the composition may really crystallise or unmix.", "remarks": ["Some of these results are doubtful; see the notes after them."], "cell": "Number 2 of 6. One cell's values scatter about the glass's.", "atoms_in_the_cell": {"C": 74, "H": 56, "Si": 10}, "structure": {"method": "A learned potential's quench, last relaxed in r²SCAN+rVV10 by our DFT code.", "cubic_cell_side_angstrom": 10.185, "positions_angstrom": {"C": [[2.34, 7.09, 3.09], [2.16, 2.7, 7.92], [5.67, 9.49, 3.16], [6.74, 4.12, 8.66], [0.37, 6.97, 6.24], [4.48, 9.88, 9.2], [5.16, 1.45, 1.92], [7.97, 6.84, 4.36], [3.66, 5.23, 8.02], [0.15, 2.91, 3.28], [6.32, 8.25, 3.19], [4.52, 6.17, 7.21], [9.63, 4.74, 6.38], [2.49, 0.29, 1.64], [9.41, 1.83, 10.0], [5.06, 9.35, 7.97], [6.17, 5.61, 8.83], [3.98, 3.96, 1.86], [9.87, 6.02, 6.97], [1.19, 5.2, 4.78], [9.57, 6.19, 8.35], [0.93, 9.49, 3.29], [5.38, 9.32, 5.55], [6.61, 7.62, 7.0], [7.12, 1.82, 6.78], [2.45, 0.7, 0.18], [9.68, 2.08, 2.33], [3.83, 0.72, 6.52], [1.68, 9.24, 1.98], [6.11, 4.31, 4.57], [3.5, 5.32, 1.9], [2.5, 7.96, 1.99], [3.04, 3.59, 4.09], [8.25, 2.68, 6.31], [2.72, 5.73, 2.99], [5.19, 2.23, 0.73], [5.19, 10.05, 4.34], [5.61, 0.04, 1.88], [1.71, 8.98, 4.48], [9.96, 3.12, 4.58], [3.75, 1.52, 5.38], [3.74, 6.15, 0.81], [3.23, 7.49, 0.86], [4.64, 3.54, 0.7], [9.01, 2.24, 5.24], [8.87, 0.88, 4.76], [3.0, 2.83, 5.36], [6.8, 4.33, 3.21], [3.84, 3.16, 3.03], [8.12, 4.33, 8.17], [6.24, 8.2, 5.62], [6.42, 8.77, 8.01], [8.6, 3.94, 6.93], [4.49, 1.12, 4.27], [8.99, 9.96, 5.7], [10.09, 2.23, 1.04], [0.03, 2.01, 8.72], [10.06, 6.99, 1.09], [2.2, 9.29, 8.39], [1.73, 7.52, 4.28], [9.9, 5.49, 1.16], [5.78, 6.42, 7.59], [8.74, 5.03, 0.3], [1.13, 3.0, 8.71], [1.07, 6.59, 5.09], [4.68, 9.81, 6.69], [2.26, 5.76, 8.25], [2.3, 4.79, 3.95], [4.53, 1.91, 3.09], [6.78, 7.73, 4.42], [0.19, 4.33, 5.27], [8.88, 5.22, 9.0], [3.85, 6.69, 5.99], [3.07, 10.03, 9.33]], "H": [[3.15, 5.94, 5.67], [7.67, 7.35, 6.98], [1.96, 2.65, 5.63], [2.77, 8.5, 7.9], [9.69, 5.18, 2.18], [6.73, 1.3, 5.9], [1.94, 5.66, 9.28], [8.87, 7.45, 4.46], [8.52, 3.99, 0.51], [2.98, 7.94, 10.09], [5.14, 4.82, 4.53], [2.11, 1.14, 2.2], [8.47, 2.38, 9.92], [7.86, 5.58, 0.68], [8.06, 6.35, 3.39], [2.72, 9.39, 4.46], [10.14, 9.01, 3.27], [4.53, 6.87, 5.17], [1.39, 0.79, 10.12], [6.87, 6.16, 9.45], [1.03, 3.91, 9.29], [9.18, 7.45, 0.64], [3.49, 0.13, 1.99], [8.03, 6.09, 5.14], [9.7, 0.0, 6.5], [1.84, 9.92, 7.55], [0.47, 7.97, 6.64], [7.87, 4.2, 3.31], [1.31, 8.9, 8.88], [8.04, 9.68, 6.21], [1.25, 9.29, 5.42], [6.61, 5.26, 2.68], [0.81, 2.83, 0.91], [0.74, 0.38, 3.41], [0.46, 1.06, 8.41], [10.01, 9.37, 9.74], [10.17, 7.41, 2.08], [3.29, 7.6, 6.17], [3.35, 1.03, 7.42], [6.44, 3.54, 2.57], [0.65, 4.99, 0.88], [7.1, 1.82, 3.09], [2.87, 1.7, 0.11], [5.93, 3.29, 4.9], [1.94, 1.77, 7.41], [0.74, 7.27, 0.49], [9.53, 2.25, 7.92], [0.88, 3.59, 2.85], [9.29, 9.03, 5.22], [1.54, 5.24, 7.64], [6.68, 8.4, 9.01], [0.93, 9.13, 1.19], [2.18, 6.81, 8.0], [10.02, 7.03, 8.86], [6.69, 4.8, 5.34], [6.78, 3.76, 9.69]], "Si": [[4.58, 5.11, 9.7], [3.6, 3.57, 7.14], [7.35, 0.33, 8.09], [8.33, 0.99, 3.02], [5.74, 2.8, 7.67], [7.54, 9.65, 1.43], [5.05, 8.92, 0.65], [8.81, 0.07, 9.8], [5.6, 1.29, 9.39], [6.74, 7.46, 1.5]]}}, "density": {"method": "It's an input.", "g_per_cm3": 1.93}, "pressure": {"method": "The static pressure at that density, in r²SCAN+rVV10 by our DFT code.", "known_error": "It was within 1.5 GPa of VASP's in 19 films. It depends on the quench, and isn't a prediction of a deposited film's stress.", "gpa": 5.9}, "thermal_conductivity": {"method": "Calculated by the harmonic theory of Allen and Feldman, in r²SCAN+rVV10 without spin, by our plane-wave PAW DFT code. That relaxed the cell's atoms again at its volume, to 0.003 eV/Å, and found its force constants by perturbation theory, at 500 eV and the k-point (¼, ¼, ¼). They were interpolated to 4×4×4 wavevectors. The long-ranged forces of the Born charges are left out in this cell, where the filled and empty levels at that k-point, which may be a defect's, lie within 0.5 eV, and the levels there are smeared by 0.05 eV. A mode's diffusivity sums its couplings to the others by the heat flux, and we gave that sum's delta function a Gaussian's standard deviation of 2.3 meV, which is four spacings of the lower half of the modes. The modes have Bose–Einstein statistics, and the structure is frozen at every temperature. Anharmonicity, the long free paths of sound waves, any electrons' heat and a film's interfaces are left out.", "known_error": "It failed its check, and can read far too low. For 17 films of silicon nitride, silicon and carbon at room temperature, it gave a median 0.7 of the measured value, and 0.4 to 1.0 for eight in ten. It told them apart no better than one constant does. Hydrogenated silicon came out at a third of the measured value, and a bulk diamond-like carbon at under a tenth. Three carbon films read 0.8 to 1.5 at room temperature, and 0.4 to 0.9 at 100 K.", "at_300_k_w_per_m_k": 0.837, "along_x_y_and_z_at_300_k_w_per_m_k": [0.685, 0.828, 0.998], "by_temperature_w_per_m_k": {"100 K": 0.349, "150 K": 0.525, "200 K": 0.658, "250 K": 0.759, "300 K": 0.837, "400 K": 0.949, "500 K": 1.02, "600 K": 1.07}}, "notes_on_the_results": {"remarks": ["The cells together hold free molecules, which a real film might lose: 2 C2H6, 2 CH4."]}, "run_times": ["r²SCAN+rVV10 relaxation, perturbation theory and Allen–Feldman sums in our DFT code (140 atoms): 661 s on 16 vCPUs (AMD EPYC)."]}